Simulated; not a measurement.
{"formula": "Y4CuC2S", "space_group": "P-6m2", "property": "orbital make-up of the electronic states", "method": {"name": "r²SCAN, with Löwdin's projections of the states", "program": "our DFT code", "known_error": "In our tests on 61 crystals, our DFT code and VASP agreed within 0.05 eV on a centre and 1 point on a share nine times in ten, but another choice of orbitals often changes a share by 10 to 60% of itself, and typically moves a centre by 0.1 eV, or by 0.3 for an early metal's d and 0.7 for a metal's p."}, "notes": ["Our DFT code projects the states on free atoms' orbitals, made orthogonal by Löwdin's method, and our own script averages over energy, so counts and shares are approximate.", "A shell's centre is the mean energy of the middle 80% of its filled states, over all its element's atoms, and its marks are the means around their 10% and 90% points. Its count includes its share of the bonds, so a formally empty shell has one too.", "Energies are from the Fermi level, and states are counted down to −12 eV, or −17 for Y 4d, C 2p and S 3p. A shell may have gaps between its marks, so its centre is a mean and needn't be a level. Weight in a distant band can pull a mark far out, and the centre too.", "Densities of states are of both spins, and are converged to about 5%, except beside narrow peaks and in dips. Those at the Fermi level are averaged over about 0.1 eV, so beside a steep edge they take in its tail.", "The rest of the states lies in shells that aren't named, such as most elements' outer s, or in no orbital, as between the atoms. Most metals' empty p shells aren't projected on, so their neighbours' counts and shares take in part of that weight.", "The d shell of Y is wide enough to take in part of the neighbours' states, so its weight in the filled states and at the Fermi level can be too high."], "structure": {"cell": {"a": 3.691, "c": 13.155}, "sites": [["Y", "2g", 0, 0, 0.3573], ["Y", "2h", "1/3", "2/3", 0.1538], ["Cu", "1a", 0, 0, 0], ["C", "2i", "2/3", "1/3", 0.2544], ["S", "1d", "1/3", "2/3", 0.5]], "relaxed_in": "r²SCAN", "starting_structure": "a calculated one from the Open Quantum Materials Database"}, "values": {"filled_shells": {"Y 4d": {"electrons_per_atom": 1.9, "centre_eV": null, "lower_mark_eV": null, "upper_mark_eV": -0.8}, "Cu 3d": {"electrons_per_atom": 9.8, "centre_eV": -3.23, "lower_mark_eV": -3.5, "upper_mark_eV": -2.7}, "C 2p": {"electrons_per_atom": 3.4, "centre_eV": -1.7, "lower_mark_eV": -2.8, "upper_mark_eV": -1.2}, "S 3p": {"electrons_per_atom": 4.7, "centre_eV": -4.02, "lower_mark_eV": -5.1, "upper_mark_eV": -2.6}}, "states_at_the_fermi_level_per_eV_per_atom": 0.28, "mean_states_per_eV_per_atom_in_ranges_from_the_fermi_level": {"−1.5 to 0 eV": 0.49, "−0.3 to 0 eV": 0.27, "0 to 0.3 eV": 0.48, "0 to 1.5 eV": 0.45}, "shares_at_the_fermi_level_percent": {"Y 4d": 77, "C 2p": 4, "Cu 3d": 2, "S 3p": 1, "the rest": 16}, "states_at_the_fermi_level_per_eV_per_atom_of_its_element": {"Y 4d": 0.43, "Cu 3d": 0.042, "C 2p": 0.047, "S 3p": 0.02}}, "ground_state": {"method": "r²SCAN", "program": "our DFT code", "energy_above_hull_meV_per_atom": 88, "magnetic_order": "none"}, "notes_on_the_results": {"notes": ["Part of Y 4d lies far down, among the s bands, which pull its lower mark down to −8.3 eV, and can pull its centre too, which comes out at −2.78 eV, so neither is given as a value.", "Within 1.5 eV of the Fermi level the density of states, per eV and atom and averaged over about 0.1 eV, is highest (2.07) at −1.40 eV. It stays above half of that from −1.73 to −1.23 eV, which reaches beyond those 1.5 eV. Unaveraged, it is under 0.002, as in a gap or a very light band, from about −0.98 to −0.53 eV."]}, "run_times": {"this_property": ["Our DFT code, r²SCAN single point with density of states (8 atoms, 363 k-points, 2,205-point k-mesh for the density of states): 46 s on 4 vCPUs (AMD EPYC)."]}}